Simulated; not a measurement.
{"material": "Au₃In on AlN(000-1)", "family": "contacts to nitride semiconductors", "design": {"semiconductor": "AlN", "face": "(000-1)", "contact": "Au3In"}, "name": "Au₃In on AlN(000-1)", "semiconductor": "AlN", "semiconductor_face": "(000-1)", "contact": "Au3In", "contact_structure": "relaxed from COD 1510500", "contact_space_group": "Pmmn", "spin": "none, so any magnetic order is left out", "terminating_element": null, "segregated_element": null, "method": "Periodic cells of alternating semiconductor and contact, each with two interfaces and its own orientation of the contact, which takes the strain. The learned potential PET-MAD chose each cell's endings and arrangement. Our DFT code then relaxed all but the semiconductor's middle in r²SCAN (PAW, 480 eV). A barrier joins r²SCAN's Fermi level to the bulk's HSE06 band edges through the electrostatic potential in that middle, with spin–orbit coupling in the valence edge. It is the named face's, and the interface energy is the mean of that face's and the opposite one's. The interface energy is against the bulk semiconductor and the strained contact, whose strain energy is the learned potential's, at the chemical potentials given, which are in the middle of any range that is left free, and against the pure element for any added atoms. That with no reservoir has each cell at the potentials that favour it least, of those that the two crystals allow. A relaxation has settled once its forces are under 0.12 eV/Å and the next step promises under 0.03 eV, or once they are under 0.35 eV/Å and two steps have gained under 0.03 eV.", "check_against_measurements": {"summary": "This method failed its comparison with measurements on such contacts. Against published electron barriers of 13 contacts on GaN and AlN, it was 1.16 eV off (root mean square), though studies of n-type and p-type layers differ by more than that among themselves. Within one study, the difference between two contacts was 1.00 eV off, which is worse than the 0.42 eV of predicting none. AlGaN₂, BN, most compounds and interface energies are unchecked. That comparison came before the search was made to favour stoichiometric faces, and a rerun of most of its cases was still worse than predicting none. The calculated gaps of GaN and AlN are 3.15 and 5.61 eV, against a measured 3.43 (Liu et al., MRS Proceedings) and 6.02 (Physical Review B 82, 075208, 2010). So these values are this method's, and aren't known to be a real contact's.", "properties": {}}, "notes": ["on this polar face the barrier is rough, as the potential's slope in the semiconductor's middle is followed in a straight line to the face", "every interface is clean and at 0 K; the search lets the outer 3 to 4 Å of each crystal mix, which for a reactive metal can take up most or all of the contact, as that may be only 11 Å thick", "the search is short and can miss the lowest arrangement, and the barriers have no image lowering or band bending", "the k-mesh is shifted to leave out the zone's centre, so states at a band's very edge aren't sampled; a negative barrier means that the Fermi level lies in the band, and its size is rough", "VASP supplied the band edges' small steps from the k-mesh to the true extrema, and the spin–orbit shift", "in choosing the cells, any more or less N than a stoichiometric face has was priced at whichever end of the semiconductor's range of chemical potentials favours it least", "the search could add or remove outer atoms, so the element that meets the contact needn't be the one that usually ends this face"], "electron_barrier_eV": 3.69, "hole_barrier_eV": 1.92, "hse06_band_gap_eV": 5.61, "interface_energy_J_per_m2": 1.64, "interface_energy_with_no_reservoir_J_per_m2": 1.67, "values_are": "means over the cells", "cells_without_a_result": 0, "barrier_standard_error_eV": 0.16, "barrier_standard_error_is": "from the 0.27 eV by which such a contact's cells usually scatter", "chemical_potentials_against_the_elements_eV": {"Al": -1.63, "N": -1.63, "Au": -0.1, "In": -0.29}, "cells": [{"contact_face": "(011)", "contact_strains_percent": [1.7, -1.5], "area_angstrom2": 75.2, "formula": "Al81Au42In17N81", "electron_barrier_eV": 3.54, "hole_barrier_eV": 2.07, "interface_energy_J_per_m2": 1.62, "rough_electron_barrier_at_the_opposite_face_eV": 2.32, "k_mesh": [4, 4, 1], "largest_force_eV_per_angstrom": 0.104, "relaxation_settled": true, "thickest_mixed_layer_angstrom": 0.0, "contact_atoms": 59, "contact_atoms_over_3.6_angstrom_from_the_semiconductors": 40, "structure_from_the_learned_potential": {"lattice_angstrom": [[9.318, 0.0, 0.0], [4.659, 8.069, 0.0], [0.682, 3.065, 38.034]], "species": ["Au", "Au", "Au", "Au", "In", "In", "In", "In", "Au", "Au", "Au", "Au", "Au", "Au", "Au", "Al", "Al", "Al", "Al", "Al", "Al", "Al", "Al", "Al", "N", "N", "N", "N", "N", "N", "N", "N", "N", "Al", "Al", "Al", "Al", "Al", "Al", "Al", "Al", "Al", "N", "N", "N", "N", "N", "N", "N", "N", "N", "Al", "Al", "Al", "Al", "Al", "Al", "Al", "Al", "Al", "N", "N", "N", "N", "N", "N", "N", "N", "N", "Al", "Al", "Al", "Al", "Al", "Al", "Al", "Al", "Al", "N", "N", "N", "N", "N", "N", "N", "N", "N", "Al", "Al", "Al", "Al", "Al", "Al", "Al", "Al", "Al", "N", "N", "N", "N", "N", "N", "N", "N", "N", "Al", "Al", "Al", "Al", "Al", "Al", "Al", "Al", "Al", "N", "N", "N", "N", "N", "N", "N", "N", "N", "Al", "Al", "Al", "Al", "Al", "Al", "Al", "Al", "Al", "N", "N", "N", "N", "N", "N", "N", "N", "N", "Al", "Al", "Al", "Al", "Al", "Al", "Al", "Al", "Al", "N", "N", "N", "N", "N", "N", "N", "N", "N", "Al", "Al", "Al", "Al", "Al", "Al", "Al", "Al", "Al", "N", "N", "N", "N", "N", "N", "N", "N", "N", "In", "In", "In", "Au", "Au", "In", "In", "Au", "Au", "Au", "Au", "Au", "Au", "Au", "Au", "Au", "Au", "Au", "In", "In", "In", "In", "Au", "Au", "Au", "Au", "Au", "Au", "Au", "Au", "Au", "Au", "Au", "Au", "In", "In", "In", "In", "Au", "Au", "Au", "Au", "Au", "Au"], "cartesian_positions_angstrom": [[6.071, 7.114, -15.336], [8.292, 3.022, -15.22], [8.718, 5.979, -14.905], [1.753, 1.915, -14.89], [6.008, 4.532, -14.196], [8.481, 0.291, -14.168], [3.779, 0.417, -13.367], [10.838, 4.506, -13.35], [10.829, 7.361, -12.838], [3.986, 3.049, -12.831], [3.884, 5.853, -12.677], [6.624, 2.066, -12.721], [8.145, 4.65, -12.422], [9.617, 2.119, -12.425], [6.256, 7.208, -12.374], [7.802, 2.708, -10.343], [4.653, 2.693, -10.333], [10.868, 8.06, -10.332], [0.073, 0.013, -10.282], [6.269, 5.431, -10.283], [7.704, 8.035, -10.241], [3.126, 5.389, -10.216], [10.819, 2.67, -10.18], [9.273, 5.347, -10.177], [4.635, 0.884, -9.763], [7.78, 0.876, -9.746], [6.206, 3.605, -9.742], [10.858, 6.256, -9.716], [3.084, 3.582, -9.716], [4.678, 6.281, -9.654], [1.572, 0.907, -9.582], [9.309, 3.583, -9.572], [7.783, 6.291, -9.577], [4.655, 0.895, -7.79], [7.767, 0.895, -7.786], [6.212, 3.588, -7.784], [10.867, 6.276, -7.752], [3.104, 3.583, -7.752], [4.668, 6.28, -7.727], [1.557, 0.898, -7.685], [9.31, 3.582, -7.682], [7.768, 6.281, -7.682], [4.66, 2.686, -7.216], [6.21, 0.003, -7.217], [3.104, 5.378, -7.199], [7.747, 2.678, -7.185], [9.308, 0.003, -7.173], [6.211, 5.368, -7.171], [1.562, 2.696, -7.156], [3.121, 0.01, -7.159], [9.328, 5.384, -7.155], [-0.007, 0.001, -5.257], [10.876, 2.693, -5.247], [12.424, 5.379, -5.268], [7.774, 8.074, -5.25], [4.662, 2.688, -5.28], [6.21, 5.372, -5.256], [10.871, 8.072, -5.28], [7.755, 2.683, -5.265], [9.324, 5.382, -5.246], [7.759, 0.894, -4.69], [9.313, 3.583, -4.692], [10.876, 6.281, -4.693], [1.552, 0.895, -4.688], [3.113, 3.587, -4.692], [4.657, 6.274, -4.692], [4.666, 0.9, -4.692], [6.208, 3.582, -4.689], [7.764, 6.276, -4.689], [7.765, 0.897, -2.781], [9.318, 3.586, -2.781], [10.871, 6.276, -2.781], [1.553, 0.897, -2.781], [3.106, 3.586, -2.781], [4.659, 6.276, -2.781], [4.659, 0.897, -2.781], [6.212, 3.586, -2.781], [7.765, 6.276, -2.781], [0.0, 0.0, -2.193], [10.871, 2.69, -2.193], [12.424, 5.38, -2.193], [7.765, 8.069, -2.193], [4.659, 2.69, -2.193], [6.212, 5.38, -2.193], [10.871, 8.069, -2.193], [7.765, 2.69, -2.193], [9.318, 5.38, -2.193], [0.0, 0.0, -0.294], [10.871, 2.69, -0.294], [12.424, 5.38, -0.294], [7.765, 8.069, -0.294], [4.659, 2.69, -0.294], [6.212, 5.38, -0.294], [10.871, 8.069, -0.294], [7.765, 2.69, -0.294], [9.318, 5.38, -0.294], [7.765, 0.897, 0.294], [9.318, 3.586, 0.294], [10.871, 6.276, 0.294], [1.553, 0.897, 0.294], [3.106, 3.586, 0.294], [4.659, 6.276, 0.294], [4.659, 0.897, 0.294], [6.212, 3.586, 0.294], [7.765, 6.276, 0.294], [7.765, 0.897, 2.193], [9.318, 3.586, 2.193], [10.871, 6.276, 2.193], [1.553, 0.897, 2.193], [3.106, 3.586, 2.193], [4.659, 6.276, 2.193], [4.659, 0.897, 2.193], [6.212, 3.586, 2.193], [7.765, 6.276, 2.193], [0.0, 0.0, 2.781], [10.871, 2.69, 2.781], [12.424, 5.38, 2.781], [7.765, 8.069, 2.781], [4.659, 2.69, 2.781], [6.212, 5.38, 2.781], [10.871, 8.069, 2.781], [7.765, 2.69, 2.781], [9.318, 5.38, 2.781], [-0.004, 0.004, 4.68], [10.872, 2.691, 4.684], [12.427, 5.38, 4.683], [7.769, 8.071, 4.68], [4.661, 2.688, 4.684], [6.214, 5.373, 4.68], [10.871, 8.071, 4.683], [7.763, 2.688, 4.682], [9.32, 5.379, 4.684], [7.758, 0.899, 5.288], [9.312, 3.582, 5.271], [10.873, 6.28, 5.27], [1.553, 0.893, 5.259], [3.111, 3.585, 5.27], [4.665, 6.279, 5.26], [4.662, 0.898, 5.287], [6.212, 3.578, 5.288], [7.763, 6.277, 5.259], [7.765, 6.275, 7.151], [1.552, 0.898, 7.151], [4.671, 6.283, 7.151], [10.876, 6.283, 7.172], [3.115, 3.587, 7.172], [9.31, 3.582, 7.173], [6.211, 3.571, 7.197], [4.661, 0.897, 7.196], [7.751, 0.903, 7.197], [1.555, 2.685, 7.72], [3.126, 5.391, 7.724], [9.315, 5.383, 7.721], [6.217, 5.373, 7.747], [9.315, 0.007, 7.747], [7.758, 8.065, 7.752], [4.652, 2.686, 7.811], [10.865, 8.064, 7.812], [7.767, 2.691, 7.822], [3.146, 5.401, 9.61], [9.32, 5.382, 9.608], [1.558, 2.687, 9.608], [6.23, 5.367, 9.632], [9.318, 0.019, 9.632], [7.745, 8.055, 9.642], [4.61, 2.702, 9.735], [10.859, 8.018, 9.736], [7.8, 2.708, 9.754], [1.553, 0.908, 10.189], [4.699, 6.298, 10.198], [7.776, 6.266, 10.191], [3.049, 3.64, 10.23], [10.89, 6.197, 10.232], [9.384, 3.623, 10.244], [4.63, 0.878, 10.277], [6.192, 3.583, 10.282], [7.754, 0.877, 10.282], [10.914, 4.511, 11.875], [5.194, 6.585, 12.306], [4.222, 0.648, 12.389], [7.927, 6.009, 12.404], [1.404, 1.166, 12.403], [6.117, 3.739, 12.462], [7.848, 0.741, 12.463], [8.731, 3.248, 13.363], [3.457, 3.064, 13.565], [10.588, 6.846, 13.572], [6.04, 1.695, 14.305], [3.733, 5.744, 14.379], [7.918, 5.492, 15.018], [0.947, 1.419, 15.016], [10.666, 4.361, 15.102], [3.552, 0.258, 15.159], [5.427, 4.023, 15.926], [12.408, 8.068, 15.93], [5.748, 6.903, 16.129], [8.057, 2.864, 16.228], [2.99, 2.621, 16.758], [9.978, 6.662, 16.758], [3.265, 5.476, 17.257], [5.598, 1.44, 17.205], [7.473, 5.202, 17.877], [9.782, 1.176, 17.862], [10.126, 4.056, 18.106], [3.154, 0.026, 18.131], [4.959, 3.756, 18.926], [11.943, 7.8, 18.946], [5.302, 6.647, 19.084], [7.612, 2.608, 19.163], [2.457, 2.326, 19.786], [9.48, 6.364, 19.799], [12.101, 5.189, 20.198], [5.103, 1.168, 20.193], [9.305, 0.891, 20.875], [6.978, 4.934, 20.898], [9.622, 3.798, 21.058], [7.31, 7.782, 21.04], [4.592, 3.555, 21.84], [11.488, 7.538, 21.871], [7.182, 2.324, 22.171], [4.811, 6.407, 22.137]]}, "structure_relaxed_in_r2scan": {"lattice_angstrom": [[9.318, 0.0, 0.0], [4.659, 8.069, 0.0], [0.348, 2.9, 37.843]], "species": ["Au", "Au", "Au", "Au", "In", "In", "In", "In", "Au", "Au", "Au", "Au", "Au", "Au", "Au", "Al", "Al", "Al", "Al", "Al", "Al", "Al", "Al", "Al", "N", "N", "N", "N", "N", "N", "N", "N", "N", "Al", "Al", "Al", "Al", "Al", "Al", "Al", "Al", "Al", "N", "N", "N", "N", "N", "N", "N", "N", "N", "Al", "Al", "Al", "Al", "Al", "Al", "Al", "Al", "Al", "N", "N", "N", "N", "N", "N", "N", "N", "N", "Al", "Al", "Al", "Al", "Al", "Al", "Al", "Al", "Al", "N", "N", "N", "N", "N", "N", "N", "N", "N", "Al", "Al", "Al", "Al", "Al", "Al", "Al", "Al", "Al", "N", "N", "N", "N", "N", "N", "N", "N", "N", "Al", "Al", "Al", "Al", "Al", "Al", "Al", "Al", "Al", "N", "N", "N", "N", "N", "N", "N", "N", "N", "Al", "Al", "Al", "Al", "Al", "Al", "Al", "Al", "Al", "N", "N", "N", "N", "N", "N", "N", "N", "N", "Al", "Al", "Al", "Al", "Al", "Al", "Al", "Al", "Al", "N", "N", "N", "N", "N", "N", "N", "N", "N", "Al", "Al", "Al", "Al", "Al", "Al", "Al", "Al", "Al", "N", "N", "N", "N", "N", "N", "N", "N", "N", "In", "In", "In", "Au", "Au", "In", "In", "Au", "Au", "Au", "Au", "Au", "Au", "Au", "Au", "Au", "Au", "Au", "In", "In", "In", "In", "Au", "Au", "Au", "Au", "Au", "Au", "Au", "Au", "Au", "Au", "Au", "Au", "In", "In", "In", "In", "Au", "Au", "Au", "Au", "Au", "Au"], "cartesian_positions_angstrom": [[6.448, 7.29, -15.333], [8.42, 3.087, -15.158], [8.998, 6.116, -14.822], [2.0, 2.049, -14.818], [6.078, 4.736, -14.148], [8.723, 0.212, -14.135], [3.796, 0.397, -13.192], [10.896, 4.509, -13.347], [10.936, 7.499, -12.86], [4.162, 3.028, -12.861], [3.833, 5.802, -12.65], [6.825, 2.169, -12.792], [8.243, 4.717, -12.428], [9.704, 2.145, -12.433], [6.212, 7.16, -12.354], [7.792, 2.704, -10.333], [4.624, 2.696, -10.358], [10.857, 8.041, -10.356], [0.068, 0.008, -10.292], [6.253, 5.435, -10.289], [7.698, 8.034, -10.232], [3.109, 5.384, -10.21], [10.798, 2.664, -10.187], [9.256, 5.338, -10.178], [4.638, 0.887, -9.756], [7.766, 0.872, -9.748], [6.191, 3.6, -9.75], [10.84, 6.248, -9.699], [3.063, 3.578, -9.7], [4.659, 6.277, -9.64], [1.564, 0.904, -9.576], [9.289, 3.574, -9.557], [7.772, 6.289, -9.569], [4.649, 0.893, -7.808], [7.757, 0.888, -7.806], [6.2, 3.585, -7.806], [10.854, 6.27, -7.766], [3.09, 3.577, -7.767], [4.656, 6.276, -7.738], [1.549, 0.895, -7.697], [9.298, 3.577, -7.688], [7.759, 6.278, -7.693], [4.651, 2.684, -7.211], [6.201, -0.002, -7.211], [3.093, 5.374, -7.189], [7.732, 2.672, -7.182], [9.3, -0.0, -7.167], [6.201, 5.365, -7.167], [1.55, 2.691, -7.145], [3.114, 0.008, -7.152], [9.316, 5.379, -7.144], [-0.013, -0.001, -5.262], [10.87, 2.69, -5.25], [12.417, 5.377, -5.273], [7.769, 8.073, -5.254], [4.656, 2.686, -5.287], [6.204, 5.37, -5.262], [10.866, 8.07, -5.287], [7.746, 2.68, -5.272], [9.317, 5.38, -5.249], [7.755, 0.892, -4.686], [9.306, 3.58, -4.688], [10.87, 6.28, -4.688], [1.548, 0.893, -4.685], [3.108, 3.586, -4.688], [4.652, 6.273, -4.69], [4.662, 0.899, -4.688], [6.203, 3.581, -4.686], [7.758, 6.275, -4.685], [7.765, 0.897, -2.781], [9.318, 3.586, -2.781], [10.871, 6.276, -2.781], [1.553, 0.897, -2.781], [3.106, 3.586, -2.781], [4.659, 6.276, -2.781], [4.659, 0.897, -2.781], [6.212, 3.586, -2.781], [7.765, 6.276, -2.781], [0.0, 0.0, -2.193], [10.871, 2.69, -2.193], [12.424, 5.38, -2.193], [7.765, 8.069, -2.193], [4.659, 2.69, -2.193], [6.212, 5.38, -2.193], [10.871, 8.069, -2.193], [7.765, 2.69, -2.193], [9.318, 5.38, -2.193], [0.0, 0.0, -0.294], [10.871, 2.69, -0.294], [12.424, 5.38, -0.294], [7.765, 8.069, -0.294], [4.659, 2.69, -0.294], [6.212, 5.38, -0.294], [10.871, 8.069, -0.294], [7.765, 2.69, -0.294], [9.318, 5.38, -0.294], [7.765, 0.897, 0.294], [9.318, 3.586, 0.294], [10.871, 6.276, 0.294], [1.553, 0.897, 0.294], [3.106, 3.586, 0.294], [4.659, 6.276, 0.294], [4.659, 0.897, 0.294], [6.212, 3.586, 0.294], [7.765, 6.276, 0.294], [7.765, 0.897, 2.193], [9.318, 3.586, 2.193], [10.871, 6.276, 2.193], [1.553, 0.897, 2.193], [3.106, 3.586, 2.193], [4.659, 6.276, 2.193], [4.659, 0.897, 2.193], [6.212, 3.586, 2.193], [7.765, 6.276, 2.193], [0.0, 0.0, 2.781], [10.871, 2.69, 2.781], [12.424, 5.38, 2.781], [7.765, 8.069, 2.781], [4.659, 2.69, 2.781], [6.212, 5.38, 2.781], [10.871, 8.069, 2.781], [7.765, 2.69, 2.781], [9.318, 5.38, 2.781], [0.003, 0.008, 4.683], [10.878, 2.696, 4.687], [12.434, 5.385, 4.686], [7.774, 8.074, 4.683], [4.668, 2.692, 4.686], [6.22, 5.378, 4.683], [10.877, 8.076, 4.686], [7.769, 2.692, 4.684], [9.326, 5.382, 4.687], [7.767, 0.905, 5.286], [9.319, 3.587, 5.269], [10.881, 6.285, 5.267], [1.56, 0.899, 5.256], [3.119, 3.59, 5.266], [4.674, 6.285, 5.257], [4.669, 0.902, 5.283], [6.22, 3.584, 5.286], [7.771, 6.281, 5.256], [7.78, 6.28, 7.152], [1.565, 0.906, 7.152], [4.686, 6.292, 7.153], [10.892, 6.291, 7.173], [3.13, 3.596, 7.172], [9.324, 3.589, 7.176], [6.226, 3.578, 7.199], [4.676, 0.906, 7.194], [7.765, 0.913, 7.198], [1.571, 2.695, 7.715], [3.144, 5.4, 7.716], [9.332, 5.391, 7.716], [6.232, 5.38, 7.743], [9.328, 0.018, 7.744], [7.772, 8.073, 7.739], [4.668, 2.694, 7.803], [10.881, 8.074, 7.804], [7.782, 2.699, 7.825], [3.175, 5.418, 9.607], [9.344, 5.396, 9.61], [1.581, 2.702, 9.608], [6.248, 5.378, 9.637], [9.335, 0.032, 9.64], [7.764, 8.067, 9.634], [4.633, 2.714, 9.736], [10.882, 8.033, 9.737], [7.816, 2.72, 9.771], [1.576, 0.924, 10.176], [4.724, 6.314, 10.194], [7.799, 6.279, 10.175], [3.074, 3.656, 10.214], [10.917, 6.211, 10.212], [9.409, 3.637, 10.237], [4.649, 0.889, 10.26], [6.209, 3.597, 10.284], [7.775, 0.89, 10.293], [10.969, 4.53, 11.879], [5.234, 6.606, 12.315], [4.244, 0.634, 12.364], [7.974, 6.042, 12.38], [1.454, 1.198, 12.374], [6.134, 3.778, 12.479], [7.887, 0.75, 12.491], [8.683, 3.244, 13.388], [3.48, 3.031, 13.532], [10.612, 6.857, 13.51], [5.977, 1.68, 14.282], [3.7, 5.692, 14.292], [7.915, 5.466, 14.98], [0.852, 1.403, 14.955], [10.664, 4.348, 15.047], [3.423, 0.217, 15.139], [5.379, 4.014, 15.896], [12.325, 8.009, 15.833], [5.686, 6.867, 16.073], [7.986, 2.823, 16.221], [2.92, 2.582, 16.696], [9.894, 6.62, 16.716], [3.159, 5.426, 17.153], [5.523, 1.399, 17.126], [7.315, 5.151, 17.784], [9.668, 1.061, 17.728], [9.985, 3.949, 18.05], [3.052, -0.016, 18.061], [4.864, 3.694, 18.841], [11.864, 7.776, 18.807], [5.192, 6.584, 19.06], [7.555, 2.582, 19.136], [2.422, 2.3, 19.639], [9.385, 6.301, 19.597], [12.046, 5.152, 20.042], [5.037, 1.141, 20.057], [9.32, 0.896, 20.663], [6.924, 4.909, 20.774], [9.63, 3.817, 21.008], [7.29, 7.748, 20.971], [4.611, 3.574, 21.767], [11.287, 7.437, 21.651], [7.117, 2.187, 21.992], [4.629, 6.423, 21.981]]}}, {"contact_face": "(010)", "contact_strains_percent": [4.3, -1.5], "area_angstrom2": 50.1, "formula": "Al54Au36In12N54", "electron_barrier_eV": 3.62, "hole_barrier_eV": 1.99, "interface_energy_J_per_m2": 1.62, "rough_electron_barrier_at_the_opposite_face_eV": 1.96, "k_mesh": [6, 4, 1], "largest_force_eV_per_angstrom": 0.091, "relaxation_settled": true, "thickest_mixed_layer_angstrom": 0.0, "contact_atoms": 48, "contact_atoms_over_3.6_angstrom_from_the_semiconductors": 36, "structure_from_the_learned_potential": {"lattice_angstrom": [[4.659, 2.69, 0.0], [-4.659, 8.069, 0.0], [-2.678, 0.435, 41.274]], "species": ["Au", "Au", "Au", "Au", "In", "In", "Au", "Au", "Au", "Au", "Au", "Au", "Al", "Al", "Al", "Al", "Al", "Al", "N", "N", "N", "N", "N", "N", "Al", "Al", "Al", "Al", "Al", "Al", "N", "N", "N", "N", "N", "N", "Al", "Al", "Al", "Al", "Al", "Al", "N", "N", "N", "N", "N", "N", "Al", "Al", "Al", "Al", "Al", "Al", "N", "N", "N", "N", "N", "N", "Al", "Al", "Al", "Al", "Al", "Al", "N", "N", "N", "N", "N", "N", "Al", "Al", "Al", "Al", "Al", "Al", "N", "N", "N", "N", "N", "N", "Al", "Al", "Al", "Al", "Al", "Al", "N", "N", "N", "N", "N", "N", "Al", "Al", "Al", "Al", "Al", "Al", "N", "N", "N", "N", "N", "N", "Al", "Al", "Al", "Al", "Al", "Al", "N", "N", "N", "N", "N", "N", "Au", "In", "In", "Au", "Au", "Au", "Au", "Au", "Au", "Au", "In", "In", "Au", "Au", "Au", "Au", "In", "In", "Au", "Au", "Au", "Au", "Au", "Au", "In", "In", "Au", "Au", "Au", "Au", "Au", "Au", "In", "In", "Au", "Au"], "cartesian_positions_angstrom": [[-0.953, 2.09, -15.589], [-3.304, 6.162, -15.586], [1.058, 5.961, -15.554], [3.383, 1.926, -15.522], [-1.266, 4.636, -14.123], [1.192, 0.674, -14.14], [-1.319, 7.565, -12.78], [1.246, 3.124, -12.782], [1.294, 8.529, -12.739], [3.387, 4.91, -12.742], [0.774, 5.811, -12.67], [3.804, 2.185, -12.629], [-1.542, 8.063, -10.262], [1.554, 2.701, -10.262], [4.612, 2.661, -10.257], [0.04, 5.402, -10.234], [-3.11, 5.391, -10.235], [-1.544, 2.678, -10.237], [1.533, 0.884, -9.753], [-1.538, 6.27, -9.684], [0.002, 3.6, -9.685], [1.587, 6.294, -9.645], [-0.007, 8.953, -9.635], [3.093, 3.585, -9.635], [1.546, 0.892, -7.767], [-1.551, 6.275, -7.739], [0.0, 3.589, -7.739], [1.564, 6.282, -7.72], [-0.002, 8.964, -7.721], [3.102, 3.585, -7.722], [-1.563, 8.069, -7.191], [1.547, 2.679, -7.191], [0.004, 5.382, -7.183], [-4.655, 8.072, -7.183], [-1.546, 2.69, -7.172], [-3.102, 5.383, -7.172], [1.556, 8.071, -5.255], [-1.558, 8.07, -5.264], [3.109, 5.38, -5.255], [0.002, 5.38, -5.259], [0.003, 0.001, -5.261], [1.552, 2.685, -5.264], [-0.003, 8.965, -4.696], [1.552, 0.896, -4.689], [1.553, 6.276, -4.691], [-1.55, 6.278, -4.692], [3.104, 3.583, -4.696], [0.003, 3.586, -4.692], [0.0, 8.966, -2.781], [1.553, 0.897, -2.781], [1.553, 6.276, -2.781], [-1.553, 6.276, -2.781], [3.106, 3.586, -2.781], [0.0, 3.586, -2.781], [1.553, 8.069, -2.193], [-1.553, 8.069, -2.193], [3.106, 5.38, -2.193], [0.0, 5.38, -2.193], [0.0, 0.0, -2.193], [1.553, 2.69, -2.193], [1.553, 8.069, -0.294], [-1.553, 8.069, -0.294], [3.106, 5.38, -0.294], [0.0, 5.38, -0.294], [0.0, 0.0, -0.294], [1.553, 2.69, -0.294], [0.0, 8.966, 0.294], [1.553, 0.897, 0.294], [1.553, 6.276, 0.294], [-1.553, 6.276, 0.294], [3.106, 3.586, 0.294], [0.0, 3.586, 0.294], [0.0, 8.966, 2.193], [1.553, 0.897, 2.193], [1.553, 6.276, 2.193], [-1.553, 6.276, 2.193], [3.106, 3.586, 2.193], [0.0, 3.586, 2.193], [1.553, 8.069, 2.781], [-1.553, 8.069, 2.781], [3.106, 5.38, 2.781], [0.0, 5.38, 2.781], [0.0, 0.0, 2.781], [1.553, 2.69, 2.781], [1.556, 8.069, 4.684], [-1.552, 8.069, 4.685], [3.107, 5.38, 4.683], [0.002, 5.379, 4.685], [0.0, -0.0, 4.684], [1.554, 2.69, 4.681], [0.001, 8.966, 5.269], [1.552, 0.899, 5.272], [1.555, 6.275, 5.272], [-1.551, 6.276, 5.273], [3.104, 3.586, 5.272], [0.002, 3.583, 5.275], [0.002, 8.966, 7.17], [3.103, 3.587, 7.173], [1.559, 6.276, 7.175], [1.552, 0.901, 7.172], [-1.553, 6.273, 7.177], [0.002, 3.584, 7.177], [-1.555, 8.073, 7.75], [0.007, 5.376, 7.759], [4.657, 2.694, 7.753], [1.55, 8.066, 7.758], [-1.547, 2.686, 7.771], [1.553, 2.69, 7.781], [-1.545, 8.068, 9.649], [4.643, 2.683, 9.647], [0.01, 5.386, 9.658], [1.549, 8.065, 9.673], [3.107, 5.37, 9.677], [1.566, 2.695, 9.688], [-1.554, 6.272, 10.16], [-0.003, 8.969, 10.192], [1.562, 6.272, 10.209], [-3.113, 8.956, 10.218], [0.004, 3.589, 10.243], [3.116, 3.586, 10.245], [-1.458, 6.333, 12.327], [-3.233, 8.689, 12.335], [-0.16, 3.735, 12.386], [1.646, 6.3, 12.39], [0.012, 8.929, 12.385], [3.121, 3.579, 12.473], [1.258, 2.457, 14.335], [-1.619, 8.038, 14.506], [0.001, 5.546, 14.549], [-2.163, 3.977, 15.001], [0.936, 8.999, 14.959], [3.476, 3.92, 15.203], [1.132, 5.154, 16.99], [-1.211, 9.491, 16.796], [-1.609, 6.392, 16.834], [0.727, 2.332, 17.019], [-1.3, 3.953, 18.208], [-3.537, 7.903, 18.274], [0.631, 7.726, 18.187], [3.11, 3.718, 18.394], [-1.57, 6.406, 19.78], [0.766, 2.399, 19.849], [1.104, 5.293, 19.844], [-1.237, 9.284, 19.8], [0.766, 7.784, 21.251], [3.104, 3.736, 21.298], [-1.228, 3.946, 21.288], [-3.548, 7.957, 21.311], [1.089, 5.281, 22.746], [-1.238, 9.298, 22.74], [-1.56, 6.426, 22.752], [0.754, 2.392, 22.764], [-1.256, 3.916, 24.343], [-3.586, 7.955, 24.348], [0.746, 7.766, 24.244], [3.061, 3.718, 24.224]]}, "structure_relaxed_in_r2scan": {"lattice_angstrom": [[4.659, 2.69, 0.0], [-4.659, 8.069, 0.0], [-2.749, 0.378, 41.112]], "species": ["Au", "Au", "Au", "Au", "In", "In", "Au", "Au", "Au", "Au", "Au", "Au", "Al", "Al", "Al", "Al", "Al", "Al", "N", "N", "N", "N", "N", "N", "Al", "Al", "Al", "Al", "Al", "Al", "N", "N", "N", "N", "N", "N", "Al", "Al", "Al", "Al", "Al", "Al", "N", "N", "N", "N", "N", "N", "Al", "Al", "Al", "Al", "Al", "Al", "N", "N", "N", "N", "N", "N", "Al", "Al", "Al", "Al", "Al", "Al", "N", "N", "N", "N", "N", "N", "Al", "Al", "Al", "Al", "Al", "Al", "N", "N", "N", "N", "N", "N", "Al", "Al", "Al", "Al", "Al", "Al", "N", "N", "N", "N", "N", "N", "Al", "Al", "Al", "Al", "Al", "Al", "N", "N", "N", "N", "N", "N", "Al", "Al", "Al", "Al", "Al", "Al", "N", "N", "N", "N", "N", "N", "Au", "In", "In", "Au", "Au", "Au", "Au", "Au", "Au", "Au", "In", "In", "Au", "Au", "Au", "Au", "In", "In", "Au", "Au", "Au", "Au", "Au", "Au", "In", "In", "Au", "Au", "Au", "Au", "Au", "Au", "In", "In", "Au", "Au"], "cartesian_positions_angstrom": [[-0.995, 2.065, -15.54], [-3.349, 6.169, -15.533], [1.051, 5.976, -15.545], [3.331, 1.918, -15.47], [-1.345, 4.592, -13.99], [1.088, 0.621, -14.026], [-1.39, 7.499, -12.785], [1.154, 3.104, -12.791], [1.199, 8.5, -12.712], [3.317, 4.841, -12.716], [0.732, 5.792, -12.653], [3.695, 2.12, -12.554], [-1.531, 8.079, -10.293], [1.571, 2.702, -10.293], [4.613, 2.661, -10.262], [0.042, 5.404, -10.232], [-3.107, 5.394, -10.249], [-1.54, 2.678, -10.253], [1.538, 0.887, -9.746], [-1.534, 6.279, -9.684], [0.011, 3.6, -9.685], [1.593, 6.297, -9.64], [0.001, 8.954, -9.618], [3.096, 3.589, -9.621], [1.551, 0.894, -7.789], [-1.546, 6.281, -7.759], [0.007, 3.589, -7.76], [1.57, 6.285, -7.736], [0.003, 8.965, -7.731], [3.107, 3.588, -7.733], [-1.561, 8.072, -7.182], [1.551, 2.68, -7.183], [0.009, 5.384, -7.181], [-4.65, 8.074, -7.175], [-1.541, 2.694, -7.166], [-3.094, 5.386, -7.165], [1.558, 8.072, -5.261], [-1.556, 8.071, -5.269], [3.112, 5.382, -5.261], [0.003, 5.381, -5.267], [0.006, 0.003, -5.267], [1.553, 2.686, -5.27], [-0.0, 8.966, -4.692], [1.554, 0.897, -4.685], [1.556, 6.277, -4.688], [-1.548, 6.279, -4.688], [3.107, 3.585, -4.692], [0.005, 3.588, -4.688], [0.0, 8.966, -2.781], [1.553, 0.897, -2.781], [1.553, 6.276, -2.781], [-1.553, 6.276, -2.781], [3.106, 3.586, -2.781], [0.0, 3.586, -2.781], [1.553, 8.069, -2.193], [-1.553, 8.069, -2.193], [3.106, 5.38, -2.193], [0.0, 5.38, -2.193], [0.0, 0.0, -2.193], [1.553, 2.69, -2.193], [1.553, 8.069, -0.294], [-1.553, 8.069, -0.294], [3.106, 5.38, -0.294], [0.0, 5.38, -0.294], [0.0, 0.0, -0.294], [1.553, 2.69, -0.294], [0.0, 8.966, 0.294], [1.553, 0.897, 0.294], [1.553, 6.276, 0.294], [-1.553, 6.276, 0.294], [3.106, 3.586, 0.294], [0.0, 3.586, 0.294], [0.0, 8.966, 2.193], [1.553, 0.897, 2.193], [1.553, 6.276, 2.193], [-1.553, 6.276, 2.193], [3.106, 3.586, 2.193], [0.0, 3.586, 2.193], [1.553, 8.069, 2.781], [-1.553, 8.069, 2.781], [3.106, 5.38, 2.781], [0.0, 5.38, 2.781], [0.0, 0.0, 2.781], [1.553, 2.69, 2.781], [1.554, 8.068, 4.686], [-1.553, 8.067, 4.687], [3.107, 5.378, 4.686], [0.001, 5.378, 4.688], [-0.0, -0.001, 4.686], [1.553, 2.688, 4.684], [0.001, 8.964, 5.264], [1.552, 0.897, 5.267], [1.556, 6.274, 5.267], [-1.552, 6.274, 5.269], [3.104, 3.584, 5.268], [0.001, 3.583, 5.27], [0.002, 8.961, 7.169], [3.103, 3.584, 7.173], [1.558, 6.273, 7.173], [1.552, 0.897, 7.171], [-1.554, 6.271, 7.177], [0.003, 3.58, 7.176], [-1.556, 8.07, 7.746], [0.006, 5.374, 7.749], [4.657, 2.687, 7.744], [1.55, 8.063, 7.752], [-1.548, 2.685, 7.76], [1.554, 2.686, 7.771], [-1.549, 8.064, 9.652], [4.642, 2.679, 9.645], [0.008, 5.383, 9.653], [1.549, 8.062, 9.673], [3.108, 5.368, 9.674], [1.562, 2.689, 9.687], [-1.553, 6.268, 10.154], [-0.004, 8.965, 10.188], [1.564, 6.268, 10.2], [-3.116, 8.952, 10.212], [0.004, 3.588, 10.231], [3.115, 3.582, 10.225], [-1.476, 6.337, 12.324], [-3.267, 8.677, 12.334], [-0.145, 3.773, 12.378], [1.659, 6.296, 12.381], [-0.001, 8.896, 12.387], [3.106, 3.555, 12.45], [1.248, 2.468, 14.303], [-1.688, 8.006, 14.506], [0.047, 5.598, 14.537], [-2.073, 3.982, 14.997], [0.904, 8.891, 15.001], [3.427, 3.947, 15.205], [1.131, 5.181, 16.97], [-1.228, 9.507, 16.755], [-1.606, 6.374, 16.816], [0.698, 2.333, 16.948], [-1.282, 3.952, 18.208], [-3.545, 7.928, 18.255], [0.628, 7.754, 18.126], [3.08, 3.705, 18.354], [-1.597, 6.422, 19.729], [0.755, 2.403, 19.768], [1.132, 5.358, 19.8], [-1.205, 9.292, 19.769], [0.802, 7.819, 21.228], [3.112, 3.754, 21.243], [-1.172, 3.987, 21.226], [-3.508, 8.006, 21.268], [1.139, 5.321, 22.675], [-1.181, 9.34, 22.678], [-1.503, 6.474, 22.68], [0.771, 2.416, 22.694], [-1.309, 3.894, 24.207], [-3.637, 7.933, 24.229], [0.711, 7.745, 24.282], [3.029, 3.712, 24.183]]}}, {"contact_face": "(100)", "contact_strains_percent": [4.3, 3.0], "area_angstrom2": 33.4, "formula": "Al36Au18In6N36", "electron_barrier_eV": 3.92, "hole_barrier_eV": 1.69, "interface_energy_J_per_m2": 1.67, "rough_electron_barrier_at_the_opposite_face_eV": 2.64, "k_mesh": [6, 4, 1], "largest_force_eV_per_angstrom": 0.103, "relaxation_settled": true, "thickest_mixed_layer_angstrom": 0.0, "contact_atoms": 24, "contact_atoms_over_3.6_angstrom_from_the_semiconductors": 16, "structure_from_the_learned_potential": {"lattice_angstrom": [[4.659, 2.69, 0.0], [-3.106, 5.38, 0.0], [1.527, 0.798, 36.607]], "species": ["In", "Au", "Au", "Au", "In", "Au", "Au", "Au", "Al", "Al", "Al", "Al", "N", "N", "N", "N", "Al", "Al", "Al", "Al", "N", "N", "N", "N", "Al", "Al", "Al", "Al", "N", "N", "N", "N", "Al", "Al", "Al", "Al", "N", "N", "N", "N", "Al", "Al", "Al", "Al", "N", "N", "N", "N", "Al", "Al", "Al", "Al", "N", "N", "N", "N", "Al", "Al", "Al", "Al", "N", "N", "N", "N", "Al", "Al", "Al", "Al", "N", "N", "N", "N", "Al", "Al", "Al", "Al", "N", "N", "N", "N", "Au", "Au", "Au", "In", "In", "Au", "Au", "Au", "In", "Au", "Au", "Au", "In", "Au", "Au", "Au"], "cartesian_positions_angstrom": [[1.526, 7.937, -15.089], [1.601, 2.982, -15.285], [-0.248, 5.617, -15.078], [-1.23, 2.7, -15.067], [1.535, 4.853, -13.016], [-0.323, 1.196, -12.595], [2.266, 2.041, -12.634], [-1.258, 4.405, -12.548], [-1.536, 2.73, -10.302], [-0.038, 5.351, -10.271], [0.006, 0.024, -10.283], [1.583, 2.654, -10.219], [1.525, 6.28, -9.725], [0.033, 3.566, -9.668], [3.104, 3.619, -9.673], [-1.55, 6.254, -9.62], [1.546, 6.278, -7.768], [3.106, 3.597, -7.742], [0.006, 3.582, -7.738], [-1.552, 6.267, -7.713], [-1.558, 2.7, -7.188], [4.65, 2.684, -7.18], [0.009, 5.374, -7.178], [1.558, 2.689, -7.175], [3.104, 5.384, -5.266], [0.005, 5.377, -5.262], [-0.003, -0.004, -5.262], [1.556, 2.69, -5.259], [1.552, 6.275, -4.686], [1.553, 0.894, -4.693], [3.106, 3.59, -4.69], [0.0, 3.584, -4.689], [1.553, 6.276, -2.781], [1.553, 0.897, -2.781], [3.106, 3.586, -2.781], [0.0, 3.586, -2.781], [3.106, 5.38, -2.193], [0.0, 5.38, -2.193], [0.0, 0.0, -2.193], [1.553, 2.69, -2.193], [3.106, 5.38, -0.294], [0.0, 5.38, -0.294], [0.0, 0.0, -0.294], [1.553, 2.69, -0.294], [1.553, 6.276, 0.294], [1.553, 0.897, 0.294], [3.106, 3.586, 0.294], [0.0, 3.586, 0.294], [1.553, 6.276, 2.193], [1.553, 0.897, 2.193], [3.106, 3.586, 2.193], [0.0, 3.586, 2.193], [3.106, 5.38, 2.781], [0.0, 5.38, 2.781], [0.0, 0.0, 2.781], [1.553, 2.69, 2.781], [3.107, 5.38, 4.686], [0.002, 5.378, 4.684], [0.001, -0.001, 4.684], [1.554, 2.691, 4.684], [1.552, 6.276, 5.272], [1.554, 0.896, 5.267], [3.107, 3.586, 5.272], [0.001, 3.586, 5.273], [-1.551, 6.277, 7.166], [1.555, 6.276, 7.176], [3.107, 3.588, 7.177], [-0.001, 3.586, 7.178], [-3.1, 5.383, 7.757], [1.554, 2.684, 7.76], [3.105, 5.379, 7.759], [-0.003, 5.382, 7.762], [1.552, 8.065, 9.659], [0.007, 5.375, 9.666], [1.555, 2.693, 9.664], [3.106, 5.377, 9.675], [3.11, 3.582, 10.183], [1.554, 6.278, 10.186], [0.0, 3.582, 10.186], [-1.552, 6.274, 10.247], [1.535, 6.291, 12.372], [3.116, 3.559, 12.364], [0.026, 3.606, 12.366], [-1.575, 6.27, 12.396], [3.113, 5.381, 14.568], [1.571, 2.732, 14.602], [0.019, 5.344, 14.594], [1.485, 8.04, 14.621], [1.558, 0.888, 16.847], [3.085, 3.644, 16.919], [1.521, 6.242, 16.86], [0.014, 3.557, 16.889], [3.094, 5.511, 19.193], [1.598, 2.574, 19.158], [0.032, 5.314, 19.177], [-3.114, 5.35, 19.113]]}, "structure_relaxed_in_r2scan": {"lattice_angstrom": [[4.659, 2.69, 0.0], [-3.106, 5.38, 0.0], [1.671, 0.736, 36.707]], "species": ["In", "Au", "Au", "Au", "In", "Au", "Au", "Au", "Al", "Al", "Al", "Al", "N", "N", "N", "N", "Al", "Al", "Al", "Al", "N", "N", "N", "N", "Al", "Al", "Al", "Al", "N", "N", "N", "N", "Al", "Al", "Al", "Al", "N", "N", "N", "N", "Al", "Al", "Al", "Al", "N", "N", "N", "N", "Al", "Al", "Al", "Al", "N", "N", "N", "N", "Al", "Al", "Al", "Al", "N", "N", "N", "N", "Al", "Al", "Al", "Al", "N", "N", "N", "N", "Al", "Al", "Al", "Al", "N", "N", "N", "N", "Au", "Au", "Au", "In", "In", "Au", "Au", "Au", "In", "Au", "Au", "Au", "In", "Au", "Au", "Au"], "cartesian_positions_angstrom": [[1.296, 7.92, -15.166], [1.445, 3.134, -15.313], [-0.478, 5.621, -15.134], [-1.296, 2.612, -15.099], [1.361, 4.982, -13.077], [0.048, 1.166, -12.602], [2.465, 2.313, -12.676], [-1.22, 4.089, -12.504], [-1.528, 2.739, -10.273], [-0.02, 5.317, -10.274], [-0.007, 0.034, -10.304], [1.594, 2.637, -10.267], [1.524, 6.288, -9.713], [0.057, 3.545, -9.635], [3.099, 3.624, -9.667], [-1.534, 6.236, -9.636], [1.547, 6.28, -7.781], [3.107, 3.596, -7.761], [0.021, 3.572, -7.741], [-1.544, 6.262, -7.743], [-1.556, 2.7, -7.179], [4.656, 2.688, -7.177], [0.014, 5.37, -7.17], [1.571, 2.678, -7.162], [3.105, 5.382, -5.272], [0.007, 5.376, -5.268], [0.0, -0.002, -5.271], [1.56, 2.685, -5.263], [1.554, 6.276, -4.682], [1.556, 0.891, -4.686], [3.109, 3.588, -4.685], [0.003, 3.583, -4.686], [1.553, 6.276, -2.781], [1.553, 0.897, -2.781], [3.106, 3.586, -2.781], [0.0, 3.586, -2.781], [3.106, 5.38, -2.193], [0.0, 5.38, -2.193], [0.0, 0.0, -2.193], [1.553, 2.69, -2.193], [3.106, 5.38, -0.294], [0.0, 5.38, -0.294], [0.0, 0.0, -0.294], [1.553, 2.69, -0.294], [1.553, 6.276, 0.294], [1.553, 0.897, 0.294], [3.106, 3.586, 0.294], [0.0, 3.586, 0.294], [1.553, 6.276, 2.193], [1.553, 0.897, 2.193], [3.106, 3.586, 2.193], [0.0, 3.586, 2.193], [3.106, 5.38, 2.781], [0.0, 5.38, 2.781], [0.0, 0.0, 2.781], [1.553, 2.69, 2.781], [3.108, 5.38, 4.688], [0.002, 5.38, 4.687], [0.001, 0.0, 4.687], [1.555, 2.691, 4.687], [1.554, 6.277, 5.266], [1.555, 0.897, 5.262], [3.107, 3.587, 5.266], [0.002, 3.587, 5.267], [-1.549, 6.278, 7.167], [1.558, 6.277, 7.175], [3.11, 3.59, 7.176], [0.001, 3.586, 7.177], [-3.098, 5.384, 7.746], [1.557, 2.688, 7.749], [3.108, 5.381, 7.751], [0.002, 5.384, 7.75], [1.551, 8.068, 9.655], [0.013, 5.376, 9.661], [1.558, 2.701, 9.661], [3.11, 5.38, 9.676], [3.113, 3.584, 10.181], [1.556, 6.282, 10.183], [0.004, 3.586, 10.18], [-1.548, 6.278, 10.219], [1.568, 6.286, 12.375], [3.135, 3.615, 12.371], [0.017, 3.629, 12.37], [-1.575, 6.257, 12.364], [3.082, 5.377, 14.615], [1.567, 2.667, 14.57], [-0.025, 5.353, 14.587], [1.486, 8.04, 14.639], [1.535, 0.886, 16.896], [3.09, 3.65, 16.894], [1.447, 6.203, 16.871], [0.051, 3.55, 16.862], [3.088, 5.473, 19.145], [1.607, 2.654, 19.169], [-0.103, 5.31, 19.226], [-3.159, 5.291, 19.128]]}}], "notes_on_the_results": {"notes": ["the search could add or remove atoms at the chemical potentials given, as if from a reservoir, and the interface energy includes what that gained; had the two crystals been their only source, with pure elements left over, the same cells would give 1.67 J/m², or less if those elements reacted in turn"]}, "run_times": ["structure search with the learned potential PET-MAD, 3 runs (96 to 221 atoms): 362 to 640 s each on 16 vCPUs (Intel Xeon).", "r²SCAN relaxation in our DFT code, 3 runs (96 to 221 atoms): 121 to 517 s each on 16 vCPUs (AMD EPYC).", "r²SCAN single point in our DFT code (221 atoms): 1,265 s on 16 vCPUs (AMD EPYC).", "r²SCAN single point in our DFT code, 2 runs (96 to 156 atoms): 101 to 265 s each on 16 vCPUs (AMD EPYC)."]}